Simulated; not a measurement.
{"formula": "C2H3Cd2N3O5S", "space_group": "C2/c", "property": "relaxed structure and formation energy", "method": {"name": "r²SCAN+rVV10", "program": "dft", "known_error": "On molecular and organic crystals with hydrogen in our tests, none with a Hubbard U, it put 14 formation energies 0.1 eV per atom below their measured enthalpies, and made volumes 5% too small, on average. Its competing phases and elements may have used any of our builds. Put on one zero, their energies agreed within 0.13 meV per atom in nine of ten, but about one magnetic run in fifty ended in another state."}, "notes": ["The hull is built from a list of measured and predicted phases of these elements, in the same method. Most of those were relaxed by a learned potential and then loosely by DFT, which in a few left the potential's cell as it was.", "An organic compound can lie far above the hull and still keep, since its bonds change only over high barriers.", "The groups are judged by their atoms' distances, and leave out bonds to metals.", "A label such as Cd1 counts that element's sites, in the structure's order.", "The formation energy is relative to hcp Cd, graphite, O₂ molecules, N₂ molecules, H₂ molecules and orthorhombic S₈.", "Our list of phases has no other structure of this formula, so none was compared.", "The gap in r²SCAN+rVV10 is typically 20 to 30% too narrow, by our tests."], "structure": {"cell": {"a": 18.798, "b": 6.75, "c": 12.199, "beta": 110.74}, "sites": [["Cd", "8f", 0.0417, 0.1477, 0.3988], ["Cd", "8f", 0.1083, 0.4881, 0.7151], ["C", "8f", 0.221, 0.0668, 0.5571], ["C", "8f", 0.2285, 0.1617, 0.7252], ["O", "8f", 0.0186, 0.1703, 0.9555], ["O", "8f", 0.0213, 0.4966, 0.3862], ["O", "8f", 0.0738, 0.1914, 0.2386], ["O", "8f", 0.1032, 0.2519, 0.853], ["O", "8f", 0.1292, 0.381, 0.0488], ["N", "8f", 0.1545, 0.1488, 0.5453], ["N", "8f", 0.1593, 0.2102, 0.6545], ["N", "8f", 0.2304, 0.427, 0.3313], ["H", "8f", 0.1086, 0.0919, 0.231], ["H", "8f", 0.2339, 0.002, 0.4854], ["H", "8f", 0.25, 0.1927, 0.8179], ["S", "8f", 0.0696, 0.3261, 0.9378]], "relaxed_in": "r²SCAN+rVV10", "before_relaxation": {"source": "a measured one from the Crystallography Open Database", "space_group": "C2/c", "cell": {"a": 19.098, "b": 6.799, "c": 12.251, "beta": 111.85}, "sites": [["Cd", "8f", 0.0397, 0.1529, 0.4003], ["Cd", "8f", 0.1099, 0.4888, 0.719], ["C", "8f", 0.218, 0.0717, 0.5585], ["C", "8f", 0.2289, 0.1646, 0.7269], ["O", "8f", 0.0189, 0.1678, 0.9527], ["O", "8f", 0.0189, 0.4999, 0.3874], ["O", "8f", 0.0734, 0.1948, 0.2432], ["O", "8f", 0.1022, 0.2612, 0.8558], ["O", "8f", 0.126, 0.3806, 0.0508], ["N", "8f", 0.1525, 0.1526, 0.5476], ["N", "8f", 0.1596, 0.2137, 0.658], ["N", "8f", 0.2319, 0.4233, 0.3299], ["H", "8f", 0.1, 0.108, 0.232], ["H", "8f", 0.2281, 0.0177, 0.4961], ["H", "8f", 0.2486, 0.1889, 0.8074], ["S", "8f", 0.0679, 0.3269, 0.9383]]}}, "values": {"formation_energy_eV_per_atom": -0.803, "energy_above_hull_meV_per_atom": 175, "cohesive_energy_eV_per_atom": 4.35, "band_gap_eV": 4.26, "gap_is_direct": false, "least_direct_gap_eV": 4.34, "density_g_per_cm3": 3.73, "volume_Å3_per_atom": 11.31, "magnetic_order": "none", "covalent_groups_of_non_metals_per_formula_unit": {"C2H2N3": 1, "SO4": 1, "OH": 1}, "dimensions_of_bonding": 3, "is_polar": false, "nearest_neighbours_Å": {"O–H": 0.97, "C–H": 1.08, "C–N": 1.32, "O–S": 1.47, "Cd–N": 2.24}, "neighbours": {"Cd1": "1 N at 2.24 Å and 5 O at 2.24 to 2.43 Å [CdNO₅ octahedron, angles 70 to 121°]", "Cd2": "2 N at 2.30 and 2.34 Å and 4 O (2 at 2.31, 1 at 2.34 and 1 at 2.37 Å)", "C1 and C2": "1 H at 1.08 Å and 2 N at 1.32 to 1.35 Å (N–C–N 112 to 113°)", "O1 and O2": "1 S at 1.49 to 1.50 Å and 2 Cd at 2.31 to 2.43 Å", "O3": "1 H at 0.97 Å and 3 Cd (1 at 2.24, 1 at 2.26 and 1 at 2.31 Å)", "O4 and O5": "1 S at 1.47 to 1.48 Å and 1 Cd at 2.34 to 2.37 Å (S–O–Cd 114 to 126°)", "N1 and N2": "1 C at 1.32 to 1.33 Å, 1 N at 1.37 Å (C–N–N 106 to 107°) and 1 Cd at 2.24 to 2.34 Å", "N3": "2 C at 1.34 and 1.35 Å (103° apart) and 1 Cd at 2.30 Å", "H1": "1 O at 0.97 Å, facing 1 N at 2.56 Å (O–H···N 160°)", "H2 and H3": "1 C at 1.08 Å", "S": "4 O at 1.47 to 1.50 Å"}, "shortest_distances_of_other_pairs_Å": {"Cd–Cd": 3.41}, "lowest_mixture_of_other_formulas": [{"formula": "CdCO3", "space_group": "R-3c", "share_of_atoms": 0.312, "formation_energy_eV_per_atom": -1.547, "structure_is_from": "the Materials Project"}, {"formula": "NH4HCO3", "space_group": "Pccn", "share_of_atoms": 0.312, "formation_energy_eV_per_atom": -0.965, "structure_is_from": "the Materials Project"}, {"formula": "N2", "space_group": "P4_2/mnm", "share_of_atoms": 0.125, "formation_energy_eV_per_atom": -0.047, "structure_is_from": "the Materials Project"}, {"formula": "CdS", "space_group": "P6_3mc", "share_of_atoms": 0.125, "formation_energy_eV_per_atom": -0.786, "structure_is_from": "the Materials Project"}, {"formula": "C3H3O3N3", "space_group": "C2/c", "share_of_atoms": 0.125, "formation_energy_eV_per_atom": -0.711, "structure_is_from": "the Materials Project"}], "energy_above_that_mixture_meV_per_atom": 175}, "measured": ["Measured at 298 K: a = 19.098 Å, b = 6.799 Å, c = 12.251 Å and β = 111.85° (Liang et al., Acta Crystallographica C, 2011; COD 2017976). The relaxed volume is 2.0% smaller. In the measured cell, the relaxed fractional coordinates put every atom but H within 0.08 Å of its measured place, and every H within 0.23 Å. A measured place of H is often rough, above all where it was found with X-rays, which hardly see H and put it too near the atom that it is bonded to.", "Measured: volume 11.53 Å³/atom (298 K, diffraction)."], "notes_on_the_results": {"notes": ["DFT reaches this structure both by itself and after a learned potential has taken the relaxation's first steps. No distortion of lower symmetry was looked for, except any that an order of spins or orbitals brings, so the crystal may be unstable against one.", "Through its 5 O and 1 N, Cd1 shares edges with 3 Cd, and corners with 1 Cd (Cd–O–Cd 114°) and 3 S. Through its 4 O and 2 N, Cd2 shares an edge with 1 Cd, and corners with 1 Cd (Cd–O–Cd 114°) and 3 S. Through its 4 O, S shares corners with 6 Cd. That count leaves out C.", "The relaxed crystal is itself among the listed phases, and the Materials Project or the COD lists a sample in its space group.", "No moments survive from a start with parallel spins.", "The band gap is indirect, from the zone-boundary point k = (0.5, 0.5, 0) to Γ. The least direct gap lies at Γ. Here k is in the reciprocal axes of the conventional cell."]}, "run_times": {"relaxation_and_ground_state": ["The learned potential PET-MAD, first guess at the structure, which DFT may not use (64 atoms): 30 s on 4 vCPUs (AMD EPYC).", "r²SCAN+rVV10 single point, 3 runs (64 atoms): from 17 s (16 k-points, spin-polarised) to 18 s (60 k-points) on 16 vCPUs (AMD EPYC), summing to 52 s.", "r²SCAN+rVV10 relaxation, 2 runs (64 atoms): 21 s (12 k-points, 8 steps) and 26 s (16 k-points, 9 steps) on 16 vCPUs (AMD EPYC).", "r²SCAN+rVV10 single point with band energies, 2 runs (64 atoms, 16 k-points): 22 s (bands at 27 k-points) and 24 s (bands at 50 k-points) on 16 vCPUs (AMD EPYC).", "Together these used 41 vCPU-minutes."]}}